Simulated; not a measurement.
{"title": "Diffusion of K through Rh, by vacancies", "series": ["Guests in Rh, on the host's site", "K in elemental metals, on the host's site"], "method": "Plane-wave PAW DFT in our DFT code, in a neutral periodic cell of the ideal crystal, of fixed size, at 0 K, with no zero-point energy or spin–orbit coupling. The learned potential PET-OMat-S 1.0 proposed starting structures, and gives none of the values. r²SCAN relaxed them with quicker settings: a 2×2×2 k-mesh, a smearing of 0.2 eV, coarser grids, larger cores for a host's late metals, and plane waves that fade out around 390 eV. r²SCAN's energies are single points at those structures, on a 6×6×6 mesh (interpolated from a coarser one) with that cutoff at 450 eV and a search for lower electronic and magnetic states, and are extrapolated from a smearing of 0.1 eV to none. PBEsol, RPBE and optB86b-vdW gave single points on the coarse mesh, with spin only where r²SCAN has moments and with those structures stretched to each one's own lattice, and take r²SCAN's correction for the mesh.", "search": "The potential found 3 forms and tried 35 paths between them. r²SCAN then made 4 relaxations, screened the saddles that could matter by single points, and made 2 climbing-image elastic bands, from bent starts. No saddle's vibrations were calculated. The search allows one vacancy, within 4.9 Å of the guest, and at most one host atom on a wrong site, so it leaves out clusters of vacancies. This is diffusion through the perfect lattice, while in a real film grain boundaries are often much faster.", "definitions": "The migration barrier is the highest saddle of the lowest path found on which the guest can travel without end, over the defect's lowest form. The pair has to travel as a whole, so the vacancy must also get round the guest, or leave it and come back. A binding energy is positive where the two attract. The activation energies are the highest saddle over the lone guest on its site, with and without the cost of making the vacancy, and hold at low temperature while few guests are paired. But where a vacancy costs less than the binding energy, most guests on these sites are paired in equilibrium, so the one with equilibrium vacancies counts from the pair, and equals the migration barrier. Clusters aren't allowed for. A guest that prefers another sort of site has to pay that difference too. A removed host atom joins the host. A relaxation volume is by how much the defect would swell a free crystal, and directions are on the conventional cell's three axes.", "known_errors": "Against measurements, the main method's activation energies were 7% off on average (0.23 eV, and at worst 32% too low, for Pt in Pt) for self-diffusion in 9 metals, and 6% off on average (0.22 eV, and at worst 17% too high, for Al in Zr) for 14 solutes in Ni, W, Ti and Zr. Differences between guests in one host were off by 0.28 eV, which is 74% of their mean size, and 10 of the 11 over 0.3 eV had the right sign. That misses our mark for the differences. The barrier wasn't checked apart from the other terms. In tests, a final mesh 1.6 times as dense moved 9 barriers by 0.01 eV on average (0.4% of their size, and 0.03 eV at most), and 21 vacancies' formation energies by 0.03 eV on average (1.4% of their size, and 0.13 eV at most). Cells of twice the size moved 14 barriers by 0.09 eV on average (3.0% of their size, and 0.39 eV at most), and 12 vacancies' formation energies by 0.07 eV on average (2.3% of their size, and 0.29 eV at most). VASP in our DFT code's place moved 7 barriers by 0.01 eV on average (0.3% of their size, and 0.02 eV at most), and 4 vacancies' formation energies by 0.01 eV on average (0.3% of their size, and 0.02 eV at most). The search can miss a lower path or form. Of 53 routes that a test searched again, twice as hard and with other potentials, 4 ended with a saddle or a resting form over 0.1 eV lower, and 2 with one that much higher, by up to 23% of the barrier. Binding energies are less sure in proportion. The denser mesh moved 7 of them by 0.03 eV on average (9% of their size, and 0.06 eV at most), and the larger cells moved 10 by 0.04 eV (10%, and 0.14 eV at most).", "host": {"name": "Rh", "structure": "face-centred cubic", "space_group": "Fm-3m (225)", "r²SCAN lattice constants, Å": [3.801, 3.801, 3.801], "r²SCAN bulk modulus, GPa": 280, "supercell": "108 sites, at least 11.4 Å from their images"}, "values": {"migration barrier, eV": {"r²SCAN": 1.94, "PBEsol": 2.12, "RPBE": 1.8, "optB86b-vdW": 1.93}, "vacancy's formation energy, eV": {"r²SCAN": 1.84, "PBEsol": 2.17, "RPBE": 1.76, "optB86b-vdW": 2.04}, "activation energy with equilibrium vacancies, eV": {"r²SCAN": 2.88, "PBEsol": 3.35, "RPBE": 2.65, "optB86b-vdW": 3.1}, "binding energy of the lowest pair, eV": {"r²SCAN": 0.9, "PBEsol": 0.94, "RPBE": 0.91, "optB86b-vdW": 0.88}, "activation energy at a fixed concentration of vacancies, eV": {"r²SCAN": 1.04, "PBEsol": 1.18, "RPBE": 0.89, "optB86b-vdW": 1.05}, "r²SCAN binding energy of a pair 4.66 Å apart, partly with the quicker settings, eV": 0.09, "the path's highest hop that moves the guest": {"in which": "the guest moves 1.35 Å", "its top over the lowest pair, eV": {"r²SCAN": 0.03, "PBEsol": 0.01, "RPBE": 0.03, "optB86b-vdW": 0.04}}, "directions": "That barrier is for travel in all three dimensions.", "agreement": "r²SCAN, PBEsol, RPBE and optB86b-vdW put the migration barrier from 1.80 to 2.12 eV, a spread of 16% of r²SCAN's value."}, "rates": {"about": "Each is log₁₀ of a rate in s⁻¹, as ν exp(−E/kT) with that functional's energy. ν is 3.7 THz, the frequency in a sine-shaped well of the limiting hop's r²SCAN height, length and mass. That leaves out the entropy and the number of equivalent hops, which can add two or more decades, and an error of 0.1 eV is 0.75 decades at 400 °C.", "one pair's passages over the highest saddle": {"100 °C": {"r²SCAN": -13.6, "PBEsol": -16.1, "RPBE": -11.8, "optB86b-vdW": -13.6}, "400 °C": {"r²SCAN": -1.9, "PBEsol": -3.3, "RPBE": -0.9, "optB86b-vdW": -1.9}, "800 °C": {"r²SCAN": 3.5, "PBEsol": 2.6, "RPBE": 4.1, "optB86b-vdW": 3.5}}, "one guest atom's, with equilibrium vacancies": {"100 °C": {"r²SCAN": -26.4, "PBEsol": -32.6, "RPBE": -23.2, "optB86b-vdW": -29.3}, "400 °C": {"r²SCAN": -9.0, "PBEsol": -12.5, "RPBE": -7.2, "optB86b-vdW": -10.6}, "800 °C": {"r²SCAN": -1.0, "PBEsol": -3.1, "RPBE": 0.1, "optB86b-vdW": -2.0}}}, "the lowest form, in r²SCAN": {"form": "The guest is on a site of Rh, 0.67 Å from its centre. Empty site: Rh (2.0 Å from the guest).", "guest's nearest atoms' distances, Å": {"Rh": [2.61, 2.61, 2.61, 2.61, 2.85, 2.85, 3.08, 3.08, 3.08, 3.08, 3.32, 3.33, 3.33]}, "guest's Bader charge, e": 0.58, "guest's Bader volume, Å³": 12.9, "guest's moment, μB": 0.0, "relaxation volume, Å³": 4.6, "atoms around the guest (x y z from it, Å)": "Rh 0.52 -1.53 -2.05; Rh -1.53 0.52 -2.05; Rh 0.52 -1.53 2.05; Rh -1.53 0.52 2.05; Rh -1.48 2.44 0.00; Rh 2.44 -1.48 0.00; Rh 0.46 2.38 -1.90; Rh 0.46 2.38 1.90; Rh 2.38 0.46 1.90; Rh 2.38 0.46 -1.90; Rh 2.35 2.35 0.00; Rh 0.47 -3.30 0.00; Rh -3.30 0.47 0.00"}, "the highest saddle, in r²SCAN": {"on a hop in which": "an atom of Rh moves 2.52 Å", "that atom's nearest atoms' distances, Å": {"Rh": [2.46, 2.46, 2.47, 2.49, 2.85, 2.96, 2.96, 2.98], "K": [3.11]}, "guest's nearest atoms' distances, Å": {"Rh": [2.66, 2.66, 2.67, 2.7, 2.8, 2.82, 2.92, 2.93, 2.94, 2.95, 3.06, 3.11]}, "guest's Bader charge, e": 0.56, "guest's Bader volume, Å³": 12.3, "guest's moment, μB": 0.0, "relaxation volume, Å³": 7.2, "atoms around the guest (x y z from it, Å)": "Rh 2.00 -1.72 0.31; Rh 2.01 0.29 -1.72; Rh -2.03 0.23 -1.72; Rh -2.06 -1.70 0.40; Rh -0.03 2.24 -1.69; Rh -0.02 -1.68 2.26; Rh 1.91 2.20 0.27; Rh 1.90 0.26 2.21; Rh -1.95 2.19 0.26; Rh -1.95 0.26 2.20; Rh -0.02 2.16 2.16; Rh -0.88 -2.49 -1.64; Rh -0.02 0.25 -3.49"}, "path": {"about": "Energies here are r²SCAN's with the quicker settings, over form A, which is the lowest with the final ones. These hops can be repeated without end, and each round advances the guest by 1.34 Å along [0 1 1] on average.", "forms": {"A": {"energy, eV": 0.0, "form": "The guest is on a site of Rh, 0.67 Å from its centre. Empty site: Rh (2.0 Å from the guest)."}, "B": {"energy, eV": 0.81, "form": "The guest is on a site of Rh, 0.03 Å from its centre. Empty site: Rh (4.6 Å from the guest)."}}, "hops": [{"from": "A", "to": "B", "in which": "an atom of Rh moves 2.52 Å", "top, eV": 1.81}, {"from": "B", "to": "A", "in which": "an atom of Rh moves 2.52 Å", "top, eV": 1.81}, {"from": "A", "to": "A", "in which": "the guest moves 1.35 Å", "top, eV": 0.05}]}, "run_times": ["r²SCAN relaxation of the perfect supercell, in our DFT code (108 atoms): 53 s on 16 vCPUs (AMD EPYC).", "r²SCAN single points at the full cutoff, on the fine mesh with a search for lower electronic states, and on the coarse mesh, in our DFT code, 2 runs (107 to 108 atoms): 690 to 825 s each on 16 vCPUs (AMD EPYC).", "single points in PBEsol, RPBE, optB86b-vdW, in our DFT code, 2 runs (107 to 108 atoms): 174 to 183 s each on 8 vCPUs (AMD EPYC).", "relaxations of a reference crystal or molecule in each functional, in our DFT code, 4 runs (1 to 2 atoms): 6 to 15 s each on 8 vCPUs (AMD EPYC).", "a search for forms and paths with the learned potential PET-OMat-S 1.0, which only proposes structures (107 atoms): 248 s on 8 vCPUs (AMD EPYC).", "a stretch of the search for the lowest path, which is many r²SCAN relaxations and elastic bands, in our DFT code (107 atoms): 38 s on one H100.", "r²SCAN single points at the full cutoff, on the fine mesh with a search for lower electronic states, and on the coarse mesh, in our DFT code, 4 runs (107 to 108 atoms): 38 to 40 s each on one H100.", "single points in PBEsol, RPBE, optB86b-vdW, in our DFT code, 2 runs (107 to 108 atoms): 12 to 26 s each on one H100.", "a search for single sites' forms with the learned potential PET-OMat-S 1.0, which only proposes structures, 2 runs (107 to 108 atoms): 28 to 76 s each on 4 vCPUs (Intel Xeon).", "r²SCAN relaxations of one site, in our DFT code, 2 runs (107 to 108 atoms): 56 to 62 s each on 8 vCPUs (AMD EPYC)."]}